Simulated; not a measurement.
{"series": "Ions by the loss of Cl from MCl2(StBu), in the gas", "what_changes": "the central atom, M", "about": "These values are gathered from the members' own records, and the series may have further members that aren't given here. A pair of members is compared in the methods that have both. The methods disagree on it if two put it in opposite orders, each by more than any stated margin, and it's otherwise too close to tell if one is within that margin. Signs are counted likewise. A percentage is null where the mean size is within the margin. Agreement between methods doesn't show that they're right.", "quantities": [{"quantity": "the threshold at 0 K of dissociative attachment, with the electron on what is lost, in eV", "methods_and_checks": ["A threshold is the least energy that an electron has to bring for the parts at rest, with no barrier or resonance calculated, and a negative one means that the step gives out energy. Single points in PySCF, in a triple-zeta basis with diffuse functions (quadruple zeta for CCSD(T)), on ωB97X-D3(BJ) structures, with a shared spin–orbit shift and, unless the value is vertical, zero-point energy. A member may never have been made. Each ion has the lowest form that any start reached. Other isomers weren't searched for, and may lie lower. Thresholds of attachment aren't checked against measurements."], "members": [{"member": "e⁻ + BCl2(StBu) → BCl(StBu) + Cl⁻", "ωB97M-V": 1.43, "PBE0-D3(BJ)": 1.34, "r²SCAN-D4": 1.2, "B2GP-PLYP-D3(BJ)": 1.37, "CCSD(T)": 1.38}, {"member": "e⁻ + AlCl2(StBu) → AlCl(StBu) + Cl⁻", "ωB97M-V": 1.49, "PBE0-D3(BJ)": 1.33, "r²SCAN-D4": 1.32, "B2GP-PLYP-D3(BJ)": 1.42, "CCSD(T)": 1.48}, {"member": "e⁻ + GaCl2(StBu) → GaCl(StBu) + Cl⁻", "ωB97M-V": 0.63, "PBE0-D3(BJ)": 0.63, "r²SCAN-D4": 0.59, "B2GP-PLYP-D3(BJ)": 0.68}, {"member": "e⁻ + InCl2(StBu) → InCl(StBu) + Cl⁻", "ωB97M-V": 0.27, "PBE0-D3(BJ)": 0.23, "r²SCAN-D4": 0.19, "B2GP-PLYP-D3(BJ)": 0.24}], "agreement": {"margin": 0.05, "all methods": {"on_each_member's_sign": {"agree": 4, "disagree": 0}, "on_each_pair's_order": {"agree": 5, "disagree": 0, "too_close_to_tell": 1}}, "PBE0-D3(BJ) against ωB97M-V": {"on_each_member's_sign": {"agree": 4, "disagree": 0}, "on_each_pair's_order": {"agree": 5, "disagree": 0, "too_close_to_tell": 1}, "mean_difference": -0.0725, "mean_absolute_difference_as_percent_of_the_mean_size": 7.6, "mean_absolute_difference_in_changes_between_members_as_percent_of_their_mean_size": 11.9}, "r²SCAN-D4 against ωB97M-V": {"on_each_member's_sign": {"agree": 4, "disagree": 0}, "on_each_pair's_order": {"agree": 6, "disagree": 0}, "mean_difference": -0.13, "mean_absolute_difference_as_percent_of_the_mean_size": 13.6, "mean_absolute_difference_in_changes_between_members_as_percent_of_their_mean_size": 14.8}, "B2GP-PLYP-D3(BJ) against ωB97M-V": {"on_each_member's_sign": {"agree": 4, "disagree": 0}, "on_each_pair's_order": {"agree": 5, "disagree": 0, "too_close_to_tell": 1}, "mean_difference": -0.0275, "mean_absolute_difference_as_percent_of_the_mean_size": 5.5, "mean_absolute_difference_in_changes_between_members_as_percent_of_their_mean_size": 8.7}, "CCSD(T) against ωB97M-V": {"on_each_member's_sign": {"agree": 2, "disagree": 0}, "on_each_pair's_order": {"agree": 1, "disagree": 0}, "mean_difference": -0.03, "mean_absolute_difference_as_percent_of_the_mean_size": 2.1, "mean_absolute_difference_in_changes_between_members_as_percent_of_their_mean_size": 66.7}}}, {"quantity": "the threshold at 0 K of dissociative ionisation, in eV", "methods_and_checks": ["A threshold is the least energy that an electron has to bring for the parts at rest, with no barrier or resonance calculated, and a negative one means that the step gives out energy. Single points in PySCF, in a triple-zeta basis with diffuse functions (quadruple zeta for CCSD(T)), on ωB97X-D3(BJ) structures, with a shared spin–orbit shift and, unless the value is vertical, zero-point energy. A member may never have been made. Each ion has the lowest form that any start reached. Other isomers weren't searched for, and may lie lower. The check that follows covers only the members that are marked as within it. On 16 measured thresholds of dissociative ionisation (of halomethanes, three hydrides and three carbonyls), ωB97M-V is off by a mean of 0.25 eV (2.1%), which passes the limit of 3% that was set beforehand, as do its trends."], "members": [{"member": "e⁻ + BCl2(StBu) → BCl(StBu)⁺ + Cl + 2 e⁻", "ωB97M-V": 11.36, "PBE0-D3(BJ)": 11.39, "r²SCAN-D4": 11.32, "B2GP-PLYP-D3(BJ)": 11.27, "CCSD(T)": 11.4}, {"member": "e⁻ + AlCl2(StBu) → AlCl(StBu)⁺ (rearranged) + Cl + 2 e⁻", "note": "AlCl(StBu)⁺ has 1 new Al–C contact at a bonding distance (2.23 Å). So this value isn't comparable with an intact ion's.", "ωB97M-V": 11.57, "PBE0-D3(BJ)": 11.51, "r²SCAN-D4": 11.58, "B2GP-PLYP-D3(BJ)": 11.58, "CCSD(T)": 11.66}, {"member": "e⁻ + GaCl2(StBu) → GaCl(StBu)⁺ + Cl + 2 e⁻", "ωB97M-V": 11.21, "PBE0-D3(BJ)": 11.16, "r²SCAN-D4": 11.23, "B2GP-PLYP-D3(BJ)": 11.17}, {"member": "e⁻ + InCl2(StBu) → InCl(StBu)⁺ + Cl + 2 e⁻", "ωB97M-V": 10.88, "PBE0-D3(BJ)": 10.79, "r²SCAN-D4": 10.86, "B2GP-PLYP-D3(BJ)": 10.78}], "agreement": {"margin": 0.05, "all methods": {"on_each_member's_sign": {"agree": 4, "disagree": 0}, "on_each_pair's_order": {"agree": 6, "disagree": 0}}, "PBE0-D3(BJ) against ωB97M-V": {"on_each_member's_sign": {"agree": 4, "disagree": 0}, "on_each_pair's_order": {"agree": 6, "disagree": 0}, "mean_difference": -0.0425, "mean_absolute_difference_as_percent_of_the_mean_size": 0.5, "mean_absolute_difference_in_changes_between_members_as_percent_of_their_mean_size": 16.7}, "r²SCAN-D4 against ωB97M-V": {"on_each_member's_sign": {"agree": 4, "disagree": 0}, "on_each_pair's_order": {"agree": 6, "disagree": 0}, "mean_difference": -0.0075, "mean_absolute_difference_as_percent_of_the_mean_size": 0.2, "mean_absolute_difference_in_changes_between_members_as_percent_of_their_mean_size": 9.5}, "B2GP-PLYP-D3(BJ) against ωB97M-V": {"on_each_member's_sign": {"agree": 4, "disagree": 0}, "on_each_pair's_order": {"agree": 6, "disagree": 0}, "mean_difference": -0.055, "mean_absolute_difference_as_percent_of_the_mean_size": 0.5, "mean_absolute_difference_in_changes_between_members_as_percent_of_their_mean_size": 17.1}, "CCSD(T) against ωB97M-V": {"on_each_member's_sign": {"agree": 2, "disagree": 0}, "on_each_pair's_order": {"agree": 1, "disagree": 0}, "mean_difference": 0.065, "mean_absolute_difference_as_percent_of_the_mean_size": 0.6, "mean_absolute_difference_in_changes_between_members_as_percent_of_their_mean_size": 23.8}}}, {"quantity": "the threshold at 0 K of dissociative attachment, with the electron on what remains, in eV", "methods_and_checks": ["A threshold is the least energy that an electron has to bring for the parts at rest, with no barrier or resonance calculated, and a negative one means that the step gives out energy. Single points in PySCF, in a triple-zeta basis with diffuse functions (quadruple zeta for CCSD(T)), on ωB97X-D3(BJ) structures, with a shared spin–orbit shift and, unless the value is vertical, zero-point energy. A member may never have been made. Each ion has the lowest form that any start reached. Other isomers weren't searched for, and may lie lower. Thresholds of attachment aren't checked against measurements."], "members": [{"member": "e⁻ + BCl2(StBu) → BCl(StBu)⁻ + Cl", "ωB97M-V": 3.89, "PBE0-D3(BJ)": 3.98, "r²SCAN-D4": 3.96, "B2GP-PLYP-D3(BJ)": 3.93, "CCSD(T)": 3.77}, {"member": "e⁻ + AlCl2(StBu) → AlCl(StBu)⁻ + Cl", "ωB97M-V": 2.93, "PBE0-D3(BJ)": 2.93, "r²SCAN-D4": 3.07, "B2GP-PLYP-D3(BJ)": 2.97, "CCSD(T)": 2.91}, {"member": "e⁻ + GaCl2(StBu) → GaCl(StBu)⁻ + Cl", "ωB97M-V": 1.6, "PBE0-D3(BJ)": 1.68, "r²SCAN-D4": 1.72, "B2GP-PLYP-D3(BJ)": 1.66}, {"member": "e⁻ + InCl2(StBu) → InCl(StBu)⁻ + Cl", "ωB97M-V": 1.02, "PBE0-D3(BJ)": 1.02, "r²SCAN-D4": 1.03, "B2GP-PLYP-D3(BJ)": 0.9}], "agreement": {"margin": 0.05, "all methods": {"on_each_member's_sign": {"agree": 4, "disagree": 0}, "on_each_pair's_order": {"agree": 6, "disagree": 0}}, "PBE0-D3(BJ) against ωB97M-V": {"on_each_member's_sign": {"agree": 4, "disagree": 0}, "on_each_pair's_order": {"agree": 6, "disagree": 0}, "mean_difference": 0.0425, "mean_absolute_difference_as_percent_of_the_mean_size": 1.8, "mean_absolute_difference_in_changes_between_members_as_percent_of_their_mean_size": 3.5}, "r²SCAN-D4 against ωB97M-V": {"on_each_member's_sign": {"agree": 4, "disagree": 0}, "on_each_pair's_order": {"agree": 6, "disagree": 0}, "mean_difference": 0.085, "mean_absolute_difference_as_percent_of_the_mean_size": 3.6, "mean_absolute_difference_in_changes_between_members_as_percent_of_their_mean_size": 4.4}, "B2GP-PLYP-D3(BJ) against ωB97M-V": {"on_each_member's_sign": {"agree": 4, "disagree": 0}, "on_each_pair's_order": {"agree": 6, "disagree": 0}, "mean_difference": 0.005, "mean_absolute_difference_as_percent_of_the_mean_size": 2.8, "mean_absolute_difference_in_changes_between_members_as_percent_of_their_mean_size": 5.4}, "CCSD(T) against ωB97M-V": {"on_each_member's_sign": {"agree": 2, "disagree": 0}, "on_each_pair's_order": {"agree": 1, "disagree": 0}, "mean_difference": -0.07, "mean_absolute_difference_as_percent_of_the_mean_size": 2.1, "mean_absolute_difference_in_changes_between_members_as_percent_of_their_mean_size": 10.4}}}]}